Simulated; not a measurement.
{"formula": "Na2WF7", "space_group": "C2/c", "property": "refractive index and optical absorption", "method": {"name": "r²SCAN+U by independent particles, moved to HSE06's gap, without excitons, local fields, phonons or spin–orbit coupling", "program": "dft", "known_error": "We have no test on magnets, and in our tests on 54 other crystals with direct gaps over 1.2 eV, it missed the refractive index measured below the gap by 3% on average."}, "notes": ["In a magnet one shift for all transitions is crude, and those within an ion's own shell, which colour many such crystals, are missing. If p, d or f levels of W form a band edge, spin–orbit coupling mixes them, which can brighten a weak or forbidden transition, though not one that parity forbids, and can shrink the spread between polarisations.", "Spin–orbit coupling, which is left out, may change the gap and this spectrum.", "The onsets share the error of HSE06's gap. In our one test on a magnet of a 4d or 5d metal HSE06's gap was about 2 eV wider than the measured one, and in 44 magnetic insulators of 3d metals it missed by 0.7 eV on average.", "Coordinates of k are in the reciprocal axes of the conventional cell.", "The remaining notes are on the crystal's structure and ground state.", "The gap in r²SCAN+U may be too narrow, but a U on Mo or W can also open a gap in a crystal that is really a metal.", "The magnetic orders were compared without spin–orbit coupling, which is strong on W, and can change which is lowest.", "r²SCAN+U can choose the wrong magnetic order, or give one to a crystal that really has none.", "A U can give moments to a compound with one d electron that really has none, as it does the metal SrVO₃, and VO₂, whose ions really pair."], "caution": "Some of these results are doubtful; see the notes after them.", "structure": {"cell": {"a": 12.35, "b": 6.201, "c": 8.547, "beta": 126.81}, "sites": [["Na", "8f", 0.1891, 0.0871, 0.2891], ["W", "4e", 0, 0.629, 0.25], ["F", "4e", 0, 0.9482, 0.25], ["F", "8f", 0.0857, 0.3249, 0.0252], ["F", "8f", 0.1228, 0.3798, 0.3804], ["F", "8f", 0.1634, 0.2963, 0.7768]], "relaxed_in": "r²SCAN+U (U = 3 eV on W)", "starting_structure": "a calculated one from the Alexandria database"}, "values": {"refractive_index_at_long_wavelengths": 1.53, "electronic_permittivity": 2.35, "refractive_index_at_589_nm": 1.53, "refractive_index_at_589_nm_by_polarisation": {"along c": 1.48, "along b": 1.54, "perpendicular to the bc plane": 1.56}, "birefringence_at_long_wavelengths": 0.022, "birefringence_at_589_nm": 0.08, "abbe_number": null, "onset_of_direct_absorption_at_1_per_μm_eV": 2.71, "onset_above_band_gap_eV": 0.68, "onset_of_direct_absorption_at_10_per_μm_eV": 5.86, "direct_absorption_at_589_nm_per_μm": 0.64, "efficiency_of_an_ideal_solar_cell_0.5_μm_thick_by_direct_absorption_percent": 2.1}, "ground_state": {"method": "r²SCAN+U", "program": "dft", "energy_above_hull_meV_per_atom": 27, "magnetic_order": "antiferromagnetic", "kind_of_order_is_decided_in_this_method": false}, "notes_on_the_results": {"notes": ["The least direct gap is 2.06 eV, as in HSE06. The band gap in HSE06 is 2.03 eV, and without phonons nothing is absorbed between the two.", "The transition across r²SCAN+U's least direct gap, at a point near k = (0, 0.67, 0), is forbidden or nearly so: its Kane energy 2|p|²/m is under 0.01 eV. No transition at that point up to 3.0 eV higher has a mean Kane energy of 1 eV.", "Direct absorption that is under 1 per μm, but can still matter in a thick piece, begins at the least direct gap of 2.06 eV.", "Some polarisation reaches 1 per μm at 2.06 eV, but from 2.12 to 2.70 eV none does, and only at 2.72 eV do they all. The first polarisation lies at 8° from c and the last along b, 90° apart. In between, the strongest absorption falls back to 0.00 per μm, at 2.26 eV.", "Up to 9 eV, the mean ε₂, smoothed by 0.1 eV, has peaks of 1.2 at 6.5 eV and 0.99 at 7.7 eV.", "Light of 589 nm lies above the direct gap, so the index there is the real part of a complex one, which we haven't tested and which can change fast with the wavelength. The mean index rises by 0.0122 from 656 to 486 nm, for an Abbe number of 43.0, which doesn't count, since the crystal absorbs at or near those wavelengths.", "Sunlight (AM1.5G) offers 13.9 mA/cm² above the band gap of 2.03 eV, of which a film 500 nm thick on a mirror, with no reflection at its front, absorbs 1.4. With only the radiative loss of a perfect absorber with that gap, a film's efficiency would be 2.1%.", "A weaker band lies below the main absorption, and the onset at 1 per μm may be either's.", "The remaining notes are on the crystal's structure and ground state.", "The magnetic order is undecided, since the lowest states are too close to rank with confidence.", "The gap depends on the order: in r²SCAN+U and on the same k-points, another state, with a net moment of 1.0 μB per formula unit, has a gap that is 0.18 eV narrower."]}, "run_times": {"this_property": ["HSE06 single point with band energies, 2 runs (20 atoms, 36 k-points, bands at 6 k-points, spin-polarised): 82 s to 1.8 min each on 16 vCPUs (Intel Xeon).", "PBEsol+U single point, 2 runs (20 atoms, 16 k-points, spin-polarised): 7 to 8 s each on 4 vCPUs (Intel Xeon).", "PBEsol+U search for the lowest filling of the orbitals (20 atoms, 16 k-points, spin-polarised, light settings): 50 s on 4 vCPUs (Intel Xeon).", "r²SCAN+U single point with independent-particle optics (20 atoms, 144 k-points, 72-point k-mesh for the optics, 149 bands, k·p interpolation between the k-points, spin-polarised): 88 s on 16 vCPUs (Intel Xeon).", "r²SCAN+U single point with independent-particle optics (20 atoms, 144 k-points, 1 k-point for the optics, 39 empty bands, spin-polarised): 76 s on 16 vCPUs (Intel Xeon).", "Together these used 99 vCPU-minutes."]}}